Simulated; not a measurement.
{"formula": "CdZnGe2P4", "space_group": "I-4", "property": "point defect", "of": {"defect": "Al on Zn's site"}, "method": {"name": "r²SCAN supercell at one k-point, searched from several starting structures in PBEsol, corrected for its size, and set against HSE06's band edges", "program": "VASP 6.6.1, with our DFT code for the band edges and the permittivity, and pydefect 0.10.1 for the correction", "known_error": "Twenty donors' levels were 0.15 eV from measured ones on average, but the seven deeper than 0.1 eV were 0.4 off and the worst 1.4; formation energies were 0.5 eV off for Schottky and Frenkel pairs, nearly all in halides, and a like calculation of neutral oxygen vacancies was 0.8 eV off."}, "notes": ["Charges from +1 to −1 were calculated, in a supercell of 48 atoms whose images lie 10.4 Å apart. There, at one mean-value k-point, away from Γ, VASP relaxed ten defect structures with PBEsol, and then, with r²SCAN, the best at each charge that the defect held. A relaxation stops, often at its first step in the second functional, once it is predicted to gain under 4 meV more in the first or 8 meV in the second, and that gain is counted. One that runs out of steps may have up to 50 meV left. The size correction (after Kumagai and Oba) uses a static permittivity of 12.8 to 12.9 by axis.", "Only the nearest neighbours are listed, so longer bonds may be left out.", "The remaining notes are on the crystal's structure and ground state.", "The gap in r²SCAN is typically 20 to 30% too narrow, by our tests."], "caution": "Some of these results are doubtful; see the notes after them.", "structure": {"cell": {"a": 5.594, "c": 10.817}, "sites": [["Cd", "2a", 0, 0, 0], ["Zn", "2c", 0, 0.5, 0.25], ["Ge", "2b", 0, 0, 0.5], ["Ge", "2d", 0, 0.5, 0.75], ["P", "8g", 0.2311, 0.2379, 0.6302]], "relaxed_in": "r²SCAN", "starting_structure": "a calculated one from the Open Quantum Materials Database"}, "values": {"host_band_gap_eV": 1.84, "stable_charges": [1, 0], "further_charges_may_be_stable": true, "transition_levels": [{"charges": "+1/0", "above_valence_band_eV": null, "below_conduction_band_eV": null}], "formation_energy_with_fermi_level_at_valence_band_top_eV": {"+1": -0.69, "0": null}, "formation_energy_with_fermi_level_in_mid_gap_eV": 0.23, "growth_for_these_energies": {"favours_the_defect": "most", "chemical_potentials_from_elements_at_0_K_eV": {"Al": -1.44, "Zn": -1.06}, "in_equilibrium_with": ["the phases into which the crystal would decompose, in its place", "solid ZnGeP₂ from the Materials Project", "solid AlP from the Materials Project", "solid GeP from the Materials Project"]}}, "ground_state": {"method": "r²SCAN", "program": "our DFT code", "energy_above_hull_meV_per_atom": 12, "magnetic_order": "none"}, "notes_on_the_results": {"notes": ["Aligned by the mean electrostatic potential, HSE06's valence-band top lies 0.27 eV below r²SCAN's, and its conduction-band bottom 0.19 eV above r²SCAN's, whose gap is 1.38 eV with the supercell's settings. Unless it is said below, a deep level stays put while those edges move, so its depth changes by that edge's shift.", "The level (+1/0) isn't settled: at a charge of 0, the search for a trapped electron found only one that has at most a quarter of its orbital on any one atom, and whose depth this method can't give. It isn't known whether the defect can turn negative.", "At a charge of +1, it has 4 P at 2.39 Å, where Zn had 4 P at 2.39 Å.", "These energies put the crystal 12 meV per atom above its competing phases of other formulas, which is within the functional's error, so it is taken as level with them, which narrows the chemical potentials' range or fixes them.", "At a charge of −1 the extra electrons spread widely from each of the search's usual starting structures that settled in PBEsol, whose conduction band lies too low. So four distorted starting structures were relaxed again at a k-point where that band lies 0.14 eV higher. None gave a settled structure with those electrons localised in the gap. A DX centre isn't ruled out.", "These further numbers aren't settled. By r²SCAN's own states, at +1, 0 and −1, (+1/0) lies 0.02 eV inside the conduction band. A carrier in a wide orbital is counted from its band edge there, and moves with it from r²SCAN to HSE06. The energy of an electron in a wide orbital depends on the cell. At its one k-point, the perfect crystal's lowest empty level lies 0.49 eV above the conduction-band bottom. At a charge of 0 the search for a trapped electron found one that is bound by 0.11 eV, but only 17% of it lies on its leading atom. The distortion that traps the electron costs 0.28 eV, so that its light would peak at 1.46 eV.", "These numbers aren't settled, and are only for information. With the Fermi level at the valence-band top, the formation energy came out at 1.13 eV or less at a charge of 0. A bound isn't a run's energy, but that of the next charge with a weakly bound carrier added.", "With the Fermi level at the valence-band top, the formation energy is 3.35 eV at a charge of −1. By these runs that charge is never stable, and in a larger cell the defect may not keep it.", "With the Fermi level less than 0.69 eV above the valence-band top its energy is below zero, so it would form until it had pushed the Fermi level back."]}, "run_times": {"this_property": ["Our DFT code, r²SCAN single point (8 atoms, 4×4×4 k-mesh): 5 s on 4 vCPUs (Intel Xeon 6975P-C).", "Our DFT code, HSE06 single point with band energies (8 atoms, 5×5×5 k-mesh, bands at 2 k-points): 71 s on 16 vCPUs (AMD EPYC).", "Our DFT code, r²SCAN single point with band energies (8 atoms, 128 k-points, bands at 4 k-points): 6 s on 4 vCPUs (AMD EPYC).", "Our DFT code, r²SCAN DFPT Γ-point phonons, permittivity and Born charges with their ground state (8 atoms, 128 k-points, 9×9×9 k-mesh for the density and further k-points of its own for the field's response): 1.7 min on 16 vCPUs (AMD EPYC).", "pydefect, finite-size charge corrections, 13 runs: 2 to 4 s each on 4 vCPUs (AMD EPYC), summing to 36 s.", "Its runs, timed or not, include those on the perfect crystal, and any on an element, but not those behind its hull of competing phases."]}}